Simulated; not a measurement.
{"molecule": "ReBr3", "what": "The cross section and rate for the ionisation of rhenium tribromide by electrons, with its polarisability, in the gas", "formula": "Br3Re", "about": "Each species is calculated as one molecule in vacuum, in its lowest form found. Molecules are chosen to fill series, and some have never been made.", "series": ["The ions of MBr3, in the gas", "The ions of ReX3, in the gas", "The ions of ReBrₙ, in the gas"], "method": {"structure": "The lowest form found of the neutral, a quintet, from starts that the learned potential OrbMol-v2 proposed. It was relaxed in ωB97X-D3(BJ), in PySCF.", "cross_section": "The binary-encounter-Bethe (BEB) model of Kim and Rudd (Phys. Rev. A 50, 3954), a formula with no fitted constant, on the binding and kinetic energies of Hartree–Fock orbitals from PySCF 2.15.1. Those are in def2-TZVP. The level with the largest share (88%) of the orbital that ωB97X-D3(BJ)'s ion lacks is moved to ωB97M-V's vertical ionisation energy, as is any that lies above that, and the others keep Hartree–Fock's energies, which are often too deep. The rates depend strongly on those levels, so they're rougher than the peak. It's the total over all the ions that a collision gives, but leaves out excitation followed by autoionisation. Orbitals of like energies are listed together. Atoms beyond Ne have that basis uncontracted, and SBKJC core potentials, after Huo and Kim (Chem. Phys. Lett. 319, 576). Ionisation from those cores is left out.", "on_G₀W₀'s_levels": "The same sum, on ωB97X-D3(BJ)'s orbitals in that basis, with their binding energies from PySCF's G₀W₀ (density-fitted, by analytic continuation), and with no level moved. Each estimates a band of the photoelectron spectrum, without spin–orbit coupling, though beyond about 20 eV a real band often breaks up into satellites. Levels that DFT puts deeper than 40 eV only keep DFT's energies, and are marked so. A level's make-up is Löwdin's, in the free atoms' orbitals. Each spin has levels of its own, which only roughly stand for the ion's multiplets.", "dipole_and_polarisability": "ωB97M-V without its VV10 term, in PySCF, with all electrons in x2c-TZVPPall and diffuse functions. The polarisability is the electronic part alone, from the dipole in small static fields."}, "checks_against_measurements": ["On 1 measured peak cross section of a transition metal's compound, BEB on Hartree–Fock's levels is off by 0.30 Å² (2.0%), but that is too few to judge. BEB on G₀W₀'s levels is off by 9.7%.", "The rates, and the cross sections away from the peak, aren't checked.", "On 23 measured first photoelectron bands of transition metals' compounds (mostly closed shells), G₀W₀ is off by a mean of 0.25 eV (2.6%) and at most 0.7 eV, which passes the limit of 5% that was set beforehand. Their deeper levels aren't checked.", "On 16 measured polarisabilities (of hydrides, halides, three metallocenes and OsO4), ωB97M-V is off by a mean of 0.31 Å³ (3.6%), which passes the limit of 6% that was set beforehand, as do its trends. It had no case like this one, so this counts as unchecked."], "vertical_ionisation_energy_eV": {"ωB97M-V": 8.66, "PBE0-D3(BJ)": 8.44, "r²SCAN-D4": 8.26, "B2GP-PLYP-D3(BJ)": 8.31, "CCSD(T)": 8.47}, "Hartree–Fock_orbitals_[binding_eV,kinetic_eV,electrons]": [[10.0, 33.2, 1, "moved to the ionisation energy"], [10.8, 30.1, 1], [11.0, 26.7, 1], [11.2, 19.2, 2], [11.7, 18.1, 1], [12.0, 16.9, 1], [12.3, 17.5, 4], [12.5, 16.9, 1], [12.7, 19.6, 1], [13.1, 21.9, 1], [13.4, 33.7, 1], [13.6, 23.1, 1], [14.4, 27.5, 1], [14.6, 19.7, 1], [15.2, 44.4, 1], [15.4, 33.9, 1], [15.6, 41.2, 1], [16.4, 37.1, 1], [28.1, 14.4, 4], [28.6, 13.5, 2], [56.8, 54.6, 2], [57.5, 53.7, 1], [63.9, 52.8, 3], [100.7, 40.2, 1], [105.5, 39.1, 1]], "BEB_cross_section_Å²": {"10 eV": 0.124, "12 eV": 0.557, "15 eV": 2.9, "20 eV": 7.09, "30 eV": 12.0, "50 eV": 15.5, "70 eV": 15.9, "100 eV": 15.0, "200 eV": 11.5, "500 eV": 6.56, "1000 eV": 3.93}, "its_peak": {"eV": 65, "Å²": 15.9}, "BEB_rate_coefficient_for_Maxwellian_electrons_m³_per_s": {"kT = 2 eV": {"value": 4.5e-16, "with_the_methods'_highest_and_lowest_ionisation_energies": [4.5e-16, 4.9e-16]}, "kT = 3 eV": {"value": 3.8e-15, "with_the_methods'_highest_and_lowest_ionisation_energies": [3.8e-15, 3.9e-15]}, "kT = 5 eV": {"value": 2.5e-14, "with_the_methods'_highest_and_lowest_ionisation_energies": [2.5e-14, 2.5e-14]}, "kT = 10 eV": {"value": 1.2e-13, "with_the_methods'_highest_and_lowest_ionisation_energies": [1.2e-13, 1.2e-13]}}, "on_G₀W₀'s_levels": {"G₀W₀_levels_[binding_eV,kinetic_eV,electrons,make-up]": [[8.6, 38.0, 1, "57% Br 4p, 39% Re 5d"], [9.4, 37.6, 1, "60% Br 4p, 40% Re 5d"], [9.7, 35.3, 1, "63% Br 4p, 37% Re 5d"], [10.4, 19.2, 1, "99% Br 4p"], [10.8, 19.6, 1, "99% Br 4p"], [11.1, 19.3, 1, "87% Br 4p"], [11.1, 41.2, 1, "74% Re 5d"], [11.2, 17.1, 1, "98% Br 4p"], [11.6, 18.1, 4, "94% Br 4p"], [11.8, 17.9, 1, "95% Br 4p"], [12.0, 19.2, 1, "97% Br 4p"], [12.3, 22.6, 1, "78% Br 4p"], [12.4, 34.3, 1, "62% Re 5d, 37% Br 4p"], [12.7, 25.1, 1, "69% Br 4p, 28% Re 5d"], [12.9, 32.0, 1, "59% Re 5d, 40% Br 4p"], [13.3, 28.3, 2, "55% Br 4p, 38% Re 5d"], [13.6, 20.5, 1, "73% Br 4p"], [14.1, 26.2, 1, "58% Br 4p, 30% Re 5d"], [24.2, 14.4, 5, "93% Br 4s"], [24.6, 13.7, 1, "85% Br 4s"], [52.8, 54.0, 3, "99% Re 5p", "DFT's"], [55.6, 53.4, 3, "99% Re 5p", "DFT's"], [91.4, 40.5, 1, "99% Re 5s", "DFT's"], [93.5, 40.1, 1, "99% Re 5s", "DFT's"]], "BEB_cross_section_Å²": {"10 eV": 0.187, "12 eV": 1.12, "15 eV": 4.38, "20 eV": 9.16, "30 eV": 14.7, "50 eV": 18.2, "70 eV": 18.4, "100 eV": 17.3, "200 eV": 13.1, "500 eV": 7.38, "1000 eV": 4.41}, "its_peak": {"eV": 62, "Å²": 18.5}, "BEB_rate_coefficient_for_Maxwellian_electrons_m³_per_s": {"kT = 2 eV": 7e-16, "kT = 3 eV": 5.4e-15, "kT = 5 eV": 3.3e-14, "kT = 10 eV": 1.5e-13}, "agreement": "Its first level, at 8.57 eV, is 1% below ωB97M-V's vertical ionisation energy without its spin–orbit shift. Its peak is 17% above that on Hartree–Fock's levels, and its rate at kT = 3 eV is 44% above theirs."}, "in_ωB97M-V": {"dipole_moment_D": 0.74, "mean_polarisability_Å³": 16.1}, "atoms_in_ωB97X-D3(BJ)_Å": "Re 0.000 0.000 0.000; Br 1.241 -1.013 -1.759; Br 0.384 2.253 -0.661; Br -1.224 -0.933 1.825", "run_times": ["ωB97X-D3(BJ) relaxations of a neutral species, with its vibrations, and its single points in four functionals and with spin–orbit coupling, and its ions at that structure, its Hartree–Fock orbitals and its dipole in small fields, in PySCF (4 atoms): 1,318 s on 8 vCPUs (Intel Xeon).", "ωB97X-D3(BJ) single points of a neutral and its cation, with the neutral's Hartree–Fock orbitals and G0W0 levels, in PySCF (4 atoms): 210 s on 4 vCPUs (AMD EPYC)."]}